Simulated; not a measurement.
{"formula": "Cs2(PF6)I", "space_group": "R-3m", "property": "relaxed structure and formation energy", "method": {"name": "r²SCAN", "program": "dft", "known_error": "On oxides and halides in our tests, it missed measured formation enthalpies by 0.07 eV per atom and volumes by 1% on average. Its competing phases and elements may have used any of our builds. Put on one zero, their energies agreed within 0.13 meV per atom in nine of ten, but about one magnetic run in fifty ended in another state."}, "notes": ["The values with spin–orbit coupling rest on a further run, with no atom moved. All the others leave it out.", "The hull is built from a list of measured and predicted phases of these elements, in the same method. Most of those were relaxed by a learned potential and then loosely by DFT, which in a few left the potential's cell as it was.", "A label such as Cs1 counts that element's sites, in the structure's order.", "Our list of phases has no other structure of this formula, so none was compared.", "The gap of a halide in r²SCAN is typically 25 to 35% too narrow, by our tests.", "With spin–orbit coupling a gap in r²SCAN is usually too narrow, so it needn't be nearer the real one than the gap without."], "structure": {"cell": {"a": 5.535, "c": 57.483}, "sites": [["Cs", "6c", 0, 0, 0.1228], ["Cs", "6c", 0, 0, 0.2899], ["P", "3a", 0, 0, 0], ["P", "3b", 0, 0, 0.5], ["I", "6c", 0, 0, 0.4163], ["F", "18h", 0.1379, 0.8621, 0.0162], ["F", "18h", 0.138, 0.862, 0.4838]], "relaxed_in": "r²SCAN", "before_relaxation": {"source": "a calculated one from the Alexandria database", "space_group": "R-3m", "cell": {"a": 5.638, "c": 57.24}, "sites": [["Cs", "6c", 0, 0, 0.1216], ["Cs", "6c", 0, 0, 0.2889], ["P", "3a", 0, 0, 0], ["P", "3b", 0, 0, 0.5], ["I", "6c", 0, 0, 0.416], ["F", "18h", 0.1372, 0.8628, 0.0166], ["F", "18h", 0.1374, 0.8626, 0.4835]]}}, "values": {"formation_energy_eV_per_atom": -2.784, "energy_above_hull_meV_per_atom": 4, "cohesive_energy_eV_per_atom": 3.91, "band_gap_eV": 4.79, "gap_is_direct": true, "least_direct_gap_eV": 4.79, "density_g_per_cm3": 3.51, "volume_Å3_per_atom": 25.42, "magnetic_order": "none", "formation_energy_with_spin_orbit_eV_per_atom": -2.781, "band_gap_with_spin_orbit_eV": 4.5, "least_direct_gap_with_spin_orbit_eV": 4.5, "dimensions_of_bonding": 3, "is_polar": false, "nearest_neighbours_Å": {"P–F": 1.62, "Cs–F": 3.19, "Cs–I": 3.92}, "neighbours": {"Cs1 and Cs2": "6 F at 3.19 to 3.20 Å and 3 I at 3.92 to 3.93 Å [3 more F at 3.91 to 3.93 Å]", "P1 and P2": "6 F at 1.62 Å", "I": "6 Cs (3 at 3.92 and 3 at 3.93 Å)", "F1 and F2": "1 P at 1.62 Å and 2 Cs at 3.19 to 3.20 Å"}, "shortest_distances_of_other_pairs_Å": {"Cs–P": 4.06}, "lowest_mixture_of_other_formulas": [{"formula": "CsPF6", "space_group": "R-3m", "share_of_atoms": 0.8, "formation_energy_eV_per_atom": -3.04, "structure_is_from": "the Materials Project"}, {"formula": "CsI", "space_group": "Pm-3m", "share_of_atoms": 0.2, "formation_energy_eV_per_atom": -1.78, "structure_is_from": "the Materials Project"}], "energy_above_that_mixture_meV_per_atom": 4}, "notes_on_the_results": {"notes": ["DFT reaches this structure both by itself and after a learned potential has taken the relaxation's first steps. No distortion of lower symmetry was looked for, except any that an order of spins or orbitals brings, so the crystal may be unstable against one.", "The formation energy is relative to bcc Cs, black P (measured enthalpies usually start from red P or else from white P, which lies higher), solid I₂ and F₂ molecules.", "No moments survive from a start with parallel spins.", "The band gap is direct, at Γ. The valence bands are as high at the zone-boundary point k = (0, 0, 1.5), to within 0.01 eV. Here k is in the reciprocal axes of the conventional cell."]}, "run_times": {"relaxation_and_ground_state": ["The learned potential PET-MAD, first guess at the structure, which DFT may not use (20 atoms): 14 s on 4 vCPUs (Intel Xeon).", "r²SCAN single point, 4 runs (20 atoms): from 15 s (16 k-points, spin-polarised) to 23 s (100 k-points) on 4 vCPUs (Intel Xeon), summing to 70 s.", "r²SCAN relaxation, 2 runs (20 atoms, 16 k-points): 16 s (4 steps) and 28 s (6 steps) on 4 vCPUs (Intel Xeon).", "r²SCAN single point with band energies (20 atoms, 16 k-points, bands at 34 k-points): 10 s on 16 vCPUs (Intel Xeon).", "r²SCAN single point with band energies (20 atoms, 16 k-points, bands at 8 k-points): 16 s on 4 vCPUs (Intel Xeon).", "r²SCAN+SOC single point with band energies, 2 runs (20 atoms, 16 k-points): 8 s (bands at 8 k-points) and 13 s (with a search for the band edges over many further k-points) on 16 vCPUs (AMD EPYC).", "Together these used 18 vCPU-minutes."]}}